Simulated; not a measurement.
{"formula": "AgMg2AlTe4", "space_group": "I-42m", "property": "point defect", "of": {"defect": "Si on Al's site"}, "method": {"name": "r²SCAN+rVV10 supercell at one k-point, searched from several starting structures in PBEsol, corrected for its size, and set against HSE06's band edges", "program": "VASP 6.6.1, with our DFT code for the band edges and the permittivity, and pydefect 0.10.1 for the correction", "known_error": "Twenty donors' levels were 0.15 eV from measured ones on average, but the seven deeper than 0.1 eV were 0.4 off and the worst 1.4; formation energies were 0.5 eV off for Schottky and Frenkel pairs, nearly all in halides, and a like calculation of neutral oxygen vacancies was 0.8 eV off."}, "notes": ["Charges from +1 to −3 were calculated, in a supercell of 48 atoms whose images lie 11.9 Å apart. There, at one mean-value k-point, away from Γ, VASP relaxed 23 defect structures with PBEsol, and then, with r²SCAN+rVV10, the best at each charge that the defect held. A relaxation stops, often at its first step in the second functional, once it is predicted to gain under 4 meV more in the first or 8 meV in the second, and that gain is counted. One that runs out of steps may have up to 50 meV left. The size correction (after Kumagai and Oba) uses a static permittivity of 8.0 to 8.1 by axis.", "The remaining notes are on the crystal's structure and ground state.", "r²SCAN+rVV10 puts Cu's and Ag's filled d levels too high, so such a compound's gap is typically 0.6 to 1.1 eV too narrow, and can close.", "With spin–orbit coupling a gap in r²SCAN+rVV10 is usually too narrow, so it needn't be nearer the real one than the gap without."], "caution": "Some of these results are doubtful; see the notes after them.", "structure": {"cell": {"a": 6.402, "c": 12.414}, "sites": [["Ag", "2a", 0, 0, 0], ["Mg", "4d", 0, 0.5, 0.25], ["Al", "2b", 0, 0, 0.5], ["Te", "8i", 0.2378, 0.2378, 0.3794]], "relaxed_in": "r²SCAN+rVV10", "starting_structure": "a calculated one from the Alexandria database"}, "values": {"host_band_gap_eV": 2.68, "stable_charges": [1, 0, -1], "transition_levels": [{"charges": "+1/0", "above_valence_band_eV": 1.68, "below_conduction_band_eV": 0.99}, {"charges": "0/-1", "above_valence_band_eV": 1.86, "below_conduction_band_eV": 0.82}], "formation_energy_with_fermi_level_at_valence_band_top_eV": {"+1": -0.45, "0": 1.23, "-1": 3.09, "-2": 6.29}, "formation_energy_with_fermi_level_in_mid_gap_eV": 0.89, "growth_for_these_energies": {"favours_the_defect": "most", "chemical_potentials_from_elements_at_0_K_eV": {"Si": 0.0, "Al": -1.23}, "in_equilibrium_with": ["the phases into which the crystal would decompose, in its place", "solid AgAlTe₂ from the Materials Project", "solid Ag₂Te from the Materials Project", "solid Si₂Te₃ from our own calculations"]}, "unpaired_electrons": {"+1": 0, "0": 1, "-1": 0}, "capture_of_a_carrier": {"charge_before": 0, "captures": "hole", "zero_phonon_line_eV": 1.68, "relaxation_energy_eV": 0.32, "mean_phonon_energy_meV": 21, "huang_rhys_factor": 15.7, "classical_barrier_to_nonradiative_capture_eV": 1.44, "emission_peak_if_radiative_eV": 1.36, "emission_width_at_300_K_eV": 0.31}}, "ground_state": {"method": "r²SCAN+rVV10", "program": "our DFT code", "energy_above_hull_meV_per_atom": 6, "magnetic_order": "none"}, "notes_on_the_results": {"notes": ["Aligned by the mean electrostatic potential, HSE06's valence-band top lies 0.31 eV below r²SCAN+rVV10's, and its conduction-band bottom 0.07 eV above r²SCAN+rVV10's, whose gap is 2.30 eV with the supercell's settings. These values leave out spin–orbit coupling, which narrows the ground state's gap by 0.19 eV. Unless it is said below, a deep level stays put while those edges move, so its depth changes by that edge's shift.", "At a charge of +1, it has 4 Te at 2.55 Å, where Al had 4 Te at 2.62 Å. At a charge of 0, with one unpaired electron and 85% of the atoms' spin on one Si and four Te, it has 4 Te at 2.66 Å, where Al had 4 Te at 2.62 Å. At a charge of −1, it has 3 Te at 2.66 Å, 2 Mg at 3.16 to 3.19 Å and 1 Ag at 3.21 Å, where Al had 4 Te at 2.62 Å (of which 1 Te is now 4.28 Å away), and lies 1.9 Å off the site.", "These energies put the crystal 6 meV per atom above its competing phases of other formulas, which is within the functional's error, so it is taken as level with them, which narrows the chemical potentials' range or fixes them.", "At a charge of 0 the defect can capture a hole from the valence-band top, which frees 1.68 eV. The atoms then move, by 3.1 amu^½ Å in mass-weighted distance, and give 0.32 eV to phonons, so the emission peaks at 1.36 eV. Of that relaxation, 0.06 eV is the correction for the cell's size, mostly for the ions' polarisation beyond it. The motion and its forces are only those within the cell. By the forces that set off that motion, the phonons' mean energy is 21 meV, and so the Huang–Rhys factor is 16. That makes the band 0.19 eV wide at half its height in the cold, and 0.31 eV at 300 K. The two states' parabolas cross 1.4 eV up, which is the classical barrier to capture without light. Any error in HSE06's gap passes into these energies. Stiff modes rule the phonons' mean energy, so the Huang–Rhys factor is a lower bound. In our tests in GaN, this method's emission peaks were 0.15 to 0.9 eV too low.", "With the Fermi level at the valence-band top, the formation energy is 9.90 eV at a charge of −3. By these runs that charge is never stable, and in a larger cell the defect may not keep it.", "With the Fermi level less than 0.45 eV above the valence-band top its energy is below zero, so it would form until it had pushed the Fermi level back.", "The charge 0 is stable by only 0.09 eV, which is within this method's error, so it may not be stable at all. Only the nearest neighbours are listed, so longer bonds may be left out. HSE06 often makes so wide a gap too narrow, by a few tenths of an eV or, in the widest, by over 2 eV, so levels may lie further from one edge or both than is given, and one just inside the true gap may be missed. The edges' error also passes into the formation energies of charged states, and of those with a shallow or localised carrier."]}, "run_times": {"this_property": ["Our DFT code, r²SCAN single point, 2 runs (8 atoms): 10 s (36 k-points) and 26 s (147 k-points) on 4 vCPUs.", "Our DFT code, r²SCAN single point with band energies, 3 runs (8 atoms): from 5 s (75 k-points, bands at 4 k-points) to 17 s (36 k-points, bands at 39 k-points) on 4 vCPUs (Intel Xeon 6975P-C), summing to 30 s.", "Our DFT code, HSE06 single point with band energies (8 atoms, 75 k-points, bands at 3 k-points): 78 s on 16 vCPUs (AMD EPYC).", "Our DFT code, r²SCAN DFPT Γ-point phonons, permittivity and Born charges with their ground state (8 atoms, 75 k-points, 7×7×7 k-mesh for the density and further k-points of its own for the field's response): 43 s on 16 vCPUs (AMD EPYC).", "pydefect, finite-size charge corrections, 27 runs: 1 to 3 s each on 4 vCPUs (AMD EPYC), summing to 64 s.", "Its runs, timed or not, include those on the perfect crystal, and any on an element, but not those behind its hull of competing phases."]}}